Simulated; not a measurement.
{"formula": "Sr3Zn3Al", "space_group": "C2/m", "property": "surface energy and work function", "of": {"face": "(0 1 0)", "termination": "Sr3Zn3Al, with Sr3Zn3Al at 2.34 Å beneath it as cut"}, "method": {"name": "r²SCAN on a slab", "program": "dft", "known_error": "In our r²SCAN tests on four faces of Fe and Ni, work functions were 0.25 to 1.0 eV too low, and Fe's mean surface energy matched measurement; other magnets' are untested."}, "notes": ["The slab was started in the crystal's magnetic order, and no other was tried at the face.", "The surface stress is rough: in our test on one face of a metal, it went from 0.8 to 1.9 N/m with the mesh and the thickness.", "The cut breaks 18.9 Sr–Zn (3.24 to 3.53 Å), 5.9 Sr–Sr (4.00 to 4.12 Å), 4.7 Sr–Al (3.32 to 3.53 Å) and 2.4 Zn–Al (2.67 Å) bonds per nm², for the two new faces together.", "The slab is bare and stoichiometric. A learned potential (PET-OMat) chose its cut and starting positions, from which r²SCAN relaxed it. A reconstruction may have been missed, and no other thickness was tried."], "caution": "The crystal's structure or ground state is in some doubt; see the notes after the results.", "structure": {"cell": {"a": 11.499, "b": 4.674, "c": 15.745, "beta": 110.76}, "sites": [["Sr", "4i", 0.0384, 0, 0.3901], ["Sr", "4i", 0.104, 0, 0.9212], ["Sr", "4i", 0.2622, 0, 0.2352], ["Zn", "4i", 0.3597, 0, 0.4594], ["Zn", "4i", 0.4074, 0, 0.9204], ["Zn", "4i", 0.4327, 0, 0.7621], ["Al", "4i", 0.2519, 0, 0.6005]], "relaxed_in": "r²SCAN", "starting_structure": "a calculated one from the Alexandria database", "slab": {"atoms": 70, "thickness_A": 11.7, "surface_cell": {"a": 11.5, "b": 15.74, "gamma": 110.8}}}, "values": {"surface_energy_J_per_m2": 0.68, "work_function_eV": 2.96, "tensile_surface_stress_averaged_over_directions_N_per_m": 0.8, "outer_atoms_move_out_from_slab_middle_A": {"Sr": {"least": 0.0, "greatest": 0.14}, "Zn": {"least": -0.25, "greatest": -0.12}, "Al": -0.12}}, "ground_state": {"method": "r²SCAN", "program": "dft", "energy_above_hull_meV_per_atom": 13, "magnetic_order": "ferromagnetic", "kind_of_order_is_decided_in_this_method": false}, "notes_on_the_results": {"notes": ["The remaining notes are on the crystal's structure and ground state.", "The magnetic order is undecided, since no order with opposed spins was tried. DFT often gives a metal weak moments that the real one lacks, so this one's may not be real."]}, "run_times": {"this_property": ["The learned potential PET-OMat, first guess at the structure, which DFT may not use (14 atoms): 9 s on 4 vCPUs (AMD EPYC).", "The learned potential PET-OMat, screening and relaxations of candidate slabs, 3 runs (at most 96 atoms): from 41 s (1 face) to 5.0 min (15 faces) on 16 vCPUs (Intel Xeon), summing to 6.5 min.", "r²SCAN relaxation in a fixed cell, 5 runs (spin-polarised, cell with vacuum): from 61 s (14 atoms, 64 k-points, 5 steps) to 5.9 min (70 atoms, 12 k-points, 6 steps) on 16 vCPUs, summing to 12 min.", "r²SCAN single point, 8 runs (spin-polarised): from 41 s (14 atoms, 144 k-points, cell with vacuum) to 8.7 min (14 atoms, 560 k-points) on 16 vCPUs, summing to 36 min.", "Together these used 15 vCPU-hours.", "These runs were for 5 cuts of its faces together."]}}